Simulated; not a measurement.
{"material": "amorphous Al₄₆Si₃₈Hf₁₆ oxide", "nominal_atomic_percent": {"Al": 16.61, "Hf": 5.78, "O": 63.9, "Si": 13.72}, "how_its_cells_were_made": "The learned potential PET-MAD-S 1.6 cooled 6 melts of about 99 atoms (starting temperature 3800 to 4300 K) at 83 to 94 K/ps, with its pressure corrected to DFT's, to 45% of their starting temperature, and then to 300 K in a few ps. VASP, in r²SCAN+rVV10 without spin, then relaxed each glass's atoms and volume at 0 K. Springs kept the hot anions from pairing. So fast a quench leaves more disorder than a real glass has, and the composition may really crystallise or unmix.", "cell": "Number 1 of 6. One cell's values scatter about the glass's.", "atoms_in_the_cell": {"Al": 16, "Hf": 6, "O": 64, "Si": 14}, "structure": {"method": "A learned potential's quench, last relaxed in r²SCAN+rVV10 by our DFT code.", "cubic_cell_side_angstrom": 10.902, "positions_angstrom": {"Al": [[6.73, 9.19, 3.62], [7.46, 5.18, 1.35], [6.61, 0.99, 8.87], [9.8, 4.2, 0.35], [5.86, 9.32, 8.32], [0.5, 10.04, 1.51], [8.24, 4.09, 9.1], [2.83, 8.61, 2.82], [0.81, 6.66, 4.63], [2.43, 5.99, 6.75], [6.48, 5.35, 7.62], [0.28, 3.63, 8.2], [3.12, 5.99, 3.27], [9.89, 9.4, 9.69], [9.81, 4.49, 3.35], [0.75, 3.81, 5.58]], "Hf": [[6.43, 0.51, 1.78], [8.46, 3.12, 5.83], [6.13, 0.97, 5.55], [5.21, 7.83, 0.74], [1.07, 9.2, 7.05], [8.68, 9.9, 6.49]], "O": [[9.47, 2.36, 0.55], [6.55, 2.86, 4.79], [0.47, 4.25, 1.05], [10.01, 4.29, 9.37], [2.28, 10.56, 6.31], [8.67, 4.56, 4.66], [1.27, 4.65, 7.09], [2.82, 5.72, 5.04], [6.29, 0.0, 3.82], [3.86, 3.34, 6.53], [10.1, 7.28, 4.38], [8.14, 0.94, 5.9], [7.05, 6.75, 0.6], [1.82, 9.0, 8.83], [1.1, 2.35, 9.02], [1.29, 7.35, 6.28], [4.49, 6.36, 10.58], [2.6, 0.39, 10.07], [2.14, 9.34, 1.37], [4.31, 3.74, 3.94], [5.85, 8.12, 4.6], [10.52, 9.62, 5.45], [10.51, 9.25, 2.71], [2.0, 7.15, 10.6], [5.93, 2.31, 2.32], [7.78, 4.13, 7.38], [8.98, 7.96, 9.99], [7.02, 0.99, 10.68], [2.44, 2.57, 0.52], [9.39, 0.05, 10.19], [4.68, 0.23, 0.86], [4.11, 7.39, 2.39], [3.76, 9.03, 10.51], [4.93, 10.4, 6.16], [5.1, 10.76, 9.15], [8.37, 9.33, 4.31], [7.47, 6.04, 8.93], [4.01, 1.32, 4.89], [10.12, 9.58, 7.94], [0.37, 9.3, 10.78], [2.84, 4.85, 2.0], [3.29, 9.78, 4.0], [6.39, 9.2, 1.89], [6.37, 8.4, 9.79], [10.37, 3.06, 6.61], [9.85, 2.7, 3.21], [7.62, 8.27, 6.61], [1.82, 7.29, 3.34], [3.75, 2.41, 9.07], [9.15, 5.11, 1.85], [5.35, 4.36, 8.46], [3.16, 6.31, 8.25], [6.16, 6.04, 6.12], [5.81, 1.93, 7.55], [7.23, 10.47, 7.95], [2.41, 4.71, 10.22], [8.2, 2.19, 9.03], [0.26, 0.8, 1.8], [8.45, 0.67, 2.07], [6.39, 4.82, 2.67], [1.89, 2.76, 4.87], [5.19, 8.12, 7.3], [0.34, 4.95, 4.31], [7.92, 4.27, 10.82]], "Si": [[9.79, 1.57, 2.07], [3.46, 2.87, 5.02], [5.84, 3.5, 3.39], [2.39, 2.02, 9.9], [3.07, 6.14, 9.84], [7.55, 7.28, 9.98], [8.61, 1.39, 10.42], [1.96, 8.75, 10.49], [3.54, 10.63, 5.32], [4.05, 10.66, 10.4], [2.05, 4.14, 0.82], [4.64, 3.05, 7.92], [6.17, 7.64, 6.09], [9.92, 8.83, 4.1]]}}, "density": {"method": "The volume that VASP's r²SCAN+rVV10 gave after the learned potential's quench.", "known_error": "It was 4% from the measured density (root mean square) in 45 oxide glasses and dense films.", "g_per_cm3": 3.74}, "thermal_conductivity": {"method": "Calculated by the harmonic theory of Allen and Feldman, in r²SCAN+rVV10 without spin, by our plane-wave PAW DFT code. That relaxed the cell's atoms again at its volume, to 0.003 eV/Å, and found its force constants by perturbation theory, at 500 eV and Γ. They were interpolated to 4×4×4 wavevectors, with the long-ranged forces of the Born charges. A mode's diffusivity sums its couplings to the others by the heat flux, and we gave that sum's delta function a Gaussian's standard deviation of 1.4 meV, which is four spacings of the lower half of the modes. The modes have Bose–Einstein statistics, and the structure is frozen at every temperature. Anharmonicity, the long free paths of sound waves, any electrons' heat and a film's interfaces are left out.", "known_error": "It usually reads low, and it failed its check on films. For about 55 bulk oxide glasses at room temperature, it gave a median 0.8 of the measured value, and 0.65 to 1.1 for eight in ten. About a quarter of those were measured as diffusivities, which we multiplied by our own heat capacities. For 19 oxide and nitride films the median was 0.8 too, but that range was 0.5 to 1.6, and it predicted the changes between one laboratory's films no better than assuming none. In–Zn and In–Ga–Zn oxides read 0.45 to 0.75, and no oxide of Hf or Zr could be checked. Other temperatures are nearly unchecked, and the cold values can be much lower still, as Si₃N₄'s was at 100 K.", "at_300_k_w_per_m_k": 0.828, "along_x_y_and_z_at_300_k_w_per_m_k": [0.781, 0.788, 0.916], "by_temperature_w_per_m_k": {"100 K": 0.381, "150 K": 0.547, "200 K": 0.67, "250 K": 0.76, "300 K": 0.828, "400 K": 0.919, "500 K": 0.974, "600 K": 1.01}}, "dielectric_response": {"method": "Perturbation theory in r²SCAN+rVV10 by our DFT code, on a shifted 2×2×2 mesh, with the ions' part from the harmonic modes at Γ. One soft mode can dominate that part in a cell.", "known_error": "These weren't themselves checked against measurements. In 356 oxide cells both constants were a median 2% above those of a method in VASP, whose static constant erred by about 25% against measured oxides. That one was 1.6 to 1.8 times too high for five of nine films with much La or Zr, and only 0.4 to 0.6 of the four highest measured constants, those of Nb₂O₅, SrTa₂O₆, LaLuO₃ and a bismuth borate.", "electronic_dielectric_constant": 2.7, "static_dielectric_constant": 7.6, "mean_born_charges_e": {"Al": 2.78, "Hf": 4.38, "O": -1.83, "Si": 3.29}}, "run_times": ["r²SCAN+rVV10 relaxation, perturbation theory with a field and Allen–Feldman sums in our DFT code (100 atoms): 431 s on 16 vCPUs (AMD EPYC)."]}